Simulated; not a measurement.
{"formula": "Ca2Pd2Zn3", "space_group": "C2/m", "property": "orbital make-up of the electronic states", "method": {"name": "r²SCAN, with Löwdin's projections of the states", "program": "our DFT code", "known_error": "In our tests on 61 crystals, our DFT code and VASP agreed within 0.05 eV on a centre and 1 point on a share nine times in ten, but another choice of orbitals often changes a share by 10 to 60% of itself, and typically moves a centre by 0.1 eV, or by 0.3 for an early metal's d and 0.7 for a metal's p."}, "notes": ["Our DFT code projects the states on free atoms' orbitals, made orthogonal by Löwdin's method, and our own script averages over energy, so counts and shares are approximate.", "A shell's centre is the mean energy of the middle 80% of its filled states, over all its element's atoms, and its marks are the means around their 10% and 90% points. Its count includes its share of the bonds, so a formally empty shell has one too.", "In our tests against measurement (in arXiv:1505.05245 and arXiv:2007.11150), r²SCAN put the d states of Zn and Cd 1.6 to 3.2 eV too high.", "Energies are from the Fermi level, and states are counted down to −12 eV, or −17 for Zn 3d. A shell may have gaps between its marks, so its centre is a mean and needn't be a level. Weight in a distant band can pull a mark far out, and the centre too.", "Densities of states are of both spins, and are converged to about 5%, except beside narrow peaks and in dips. Those at the Fermi level are averaged over about 0.1 eV, so beside a steep edge they take in its tail.", "The empty d shell of Ca is projected on for the shares, and not for the counts.", "The d shell of Ca is wide enough to take in part of the neighbours' states, so its weight at the Fermi level can be too high."], "caution": "Some of these results are doubtful; see the notes after them.", "values": {"filled_shells": {"Pd 4d": {"electrons_per_atom": 9.7, "centre_eV": -3.23, "lower_mark_eV": -4.5, "upper_mark_eV": -2.3}, "Zn 3d": {"electrons_per_atom": 10.0, "centre_eV": -7.33, "lower_mark_eV": -7.6, "upper_mark_eV": -7.0}}, "states_at_the_fermi_level_per_eV_per_atom": 0.44, "mean_states_per_eV_per_atom_in_ranges_from_the_fermi_level": {"−1.5 to 0 eV": 0.39, "−0.3 to 0 eV": 0.4, "0 to 0.3 eV": 0.4, "0 to 1.5 eV": 0.46}, "shares_at_the_fermi_level_percent": {"Ca 3d": 28, "Pd 4d": 9, "Zn 3d": 1, "the rest": 62}, "states_at_the_fermi_level_per_eV_per_atom_of_its_element": {"Ca 3d": 0.44, "Pd 4d": 0.13, "Zn 3d": 0.007}}, "structure": {"cell": {"a": 10.24, "b": 4.149, "c": 7.108, "beta": 114.74}, "sites": [["Ca", "4i", 0.3606, 0, 0.234], ["Pd", "4i", 0.367, 0, 0.7975], ["Zn", "2a", 0, 0, 0], ["Zn", "4i", 0.146, 0, 0.4358]], "relaxed_in": "r²SCAN", "starting_structure": "a calculated one from the Alexandria database"}, "ground_state": {"method": "r²SCAN", "program": "our DFT code", "energy_above_hull_meV_per_atom": 12, "magnetic_order": "none"}, "notes_on_the_results": {"notes": ["Within 1.5 eV of the Fermi level the density of states, per eV and atom and averaged over about 0.1 eV, is highest (0.60) at +1.30 eV. Within 1.5 eV of the Fermi level it is lowest (0.35) at −0.95 eV.", "The rest of the states lies in shells that aren't named, such as most elements' outer s, or in no orbital, as between the atoms. At the Fermi level it is so large that the named shells are a poor description. Most metals' empty p shells aren't projected on, so their neighbours' counts and shares take in part of that weight."]}, "run_times": {"this_property": ["Our DFT code, r²SCAN single point with density of states, 2 runs (7 atoms, 486 k-points, 2,890-point k-mesh for the density of states): 25 to 26 s each on 16 vCPUs (AMD EPYC).", "Of these, the runs added for the analysis of the shells (methods run: r²SCAN) used 6.9 vCPU-minutes.", "Of these, the runs added for the analysis of the Fermi level (methods run: r²SCAN) used 6.7 vCPU-minutes.", "A calculation may also rest on runs that weren't added for it."]}}